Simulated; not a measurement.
{"series": "The ions of MoL (L neutral), in the gas", "what_changes": "the ligand L", "about": "These values are gathered from the members' own records, and the series may have further members that aren't given here. A pair of members is compared in the methods that have both. The methods disagree on it if two put it in opposite orders, each by more than any stated margin, and it's otherwise too close to tell if one is within that margin. Signs are counted likewise. A percentage is null where the mean size is within the margin. Agreement between methods doesn't show that they're right.", "quantities": [{"quantity": "the vertical ionisation energy, in eV", "methods_and_checks": ["Single points in PySCF, in a triple-zeta basis with diffuse functions (quadruple zeta for CCSD(T)), on ωB97X-D3(BJ) structures, with a shared spin–orbit shift and, unless the value is vertical, zero-point energy. A member may never have been made. The check that follows covers only the members that are marked as within it. On 24 measured vertical ionisation energies of transition metals' compounds (d⁰ and d¹⁰ halides and oxides, metallocenes and two carbonyls), ωB97M-V is off by a mean of 0.22 eV (2.3%), which passes the limit of 5% that was set beforehand, as do its trends."], "members": [{"member": "Mo(C6H6) (L = C6H6, benzene)", "ωB97M-V": 5.89, "PBE0-D3(BJ)": 5.81, "r²SCAN-D4": 5.81, "B2GP-PLYP-D3(BJ)": 5.95, "CCSD(T)": 5.93}, {"member": "Mo(PhEt) (L = PhEt, ethylbenzene)", "ωB97M-V": 5.75, "PBE0-D3(BJ)": 5.66, "r²SCAN-D4": 5.65, "B2GP-PLYP-D3(BJ)": 5.81, "CCSD(T)": 5.8}, {"member": "Mo(cod) (L = cod, 1,5-cyclooctadiene)", "ωB97M-V": 6.17, "PBE0-D3(BJ)": 6.31, "r²SCAN-D4": 6.36, "B2GP-PLYP-D3(BJ)": 6.24}, {"member": "Mo(C4H6) (L = C4H6, butadiene)", "note": "The methods disagree on the spin of Mo(C4H6): the quintet is lower in PBE0-D3(BJ) and r²SCAN-D4, by up to 0.14 eV. The relaxed Mo(C4H6) is taken as the triplet in every method.", "ωB97M-V": 5.99, "PBE0-D3(BJ)": 5.94, "r²SCAN-D4": 5.96, "B2GP-PLYP-D3(BJ)": 6.07, "CCSD(T)": 6.07}, {"member": "Mo(C2H4) (L = C2H4, ethylene)", "ωB97M-V": 6.78, "PBE0-D3(BJ)": 7.04, "r²SCAN-D4": 7.23, "B2GP-PLYP-D3(BJ)": 6.92, "CCSD(T)": 7.02}, {"member": "Mo(CO) (L = CO, carbonyl)", "note": "It's within the check.", "ωB97M-V": 6.59, "PBE0-D3(BJ)": 6.81, "r²SCAN-D4": 6.89, "B2GP-PLYP-D3(BJ)": 6.63, "CCSD(T)": 6.69}, {"member": "Mo(N2) (L = N2, dinitrogen)", "note": "It's within the check. Mo(N2) has its N2 only loosely held, 4.0 Å from Mo at the nearest, with no true bond.", "ωB97M-V": 6.85, "PBE0-D3(BJ)": 7.14, "r²SCAN-D4": 7.43, "B2GP-PLYP-D3(BJ)": 6.92, "CCSD(T)": 7.04}, {"member": "Mo(CNMe) (L = CNMe, methyl isocyanide)", "note": "It's within the check. The septet of Mo(CNMe) lies too close to its quintet to be sure of its spin. In the reference determinant of B2GP-PLYP-D3(BJ), Mo(CNMe) is a mixture of spins (⟨S²⟩ is 6.52, against 6.00 for a pure quintet), which makes B2GP-PLYP-D3(BJ) less sure.", "ωB97M-V": 6.29, "PBE0-D3(BJ)": 6.49, "r²SCAN-D4": 6.54, "B2GP-PLYP-D3(BJ)": 6.3, "CCSD(T)": 6.41}, {"member": "Mo(PF3) (L = PF3, trifluorophosphine)", "note": "The septet of Mo(PF3) lies too close to its quintet to be sure of its spin.", "ωB97M-V": 6.7, "PBE0-D3(BJ)": 6.84, "r²SCAN-D4": 6.88, "B2GP-PLYP-D3(BJ)": 6.84, "CCSD(T)": 6.83}, {"member": "Mo(PH3) (L = PH3, phosphine)", "note": "One start of Mo(PH3) rearranged or fell apart, and ended 0.1 eV lower in the search's def2-SVP. The values are for the intact form.", "ωB97M-V": 5.51, "PBE0-D3(BJ)": 5.67, "r²SCAN-D4": 5.84, "B2GP-PLYP-D3(BJ)": 5.51, "CCSD(T)": 5.64}, {"member": "Mo(PMe3) (L = PMe3, trimethylphosphine)", "note": "The quintet of Mo(PMe3) lies too close to its septet to be sure of its spin.", "ωB97M-V": 4.93, "PBE0-D3(BJ)": 5.01, "r²SCAN-D4": 5.12, "B2GP-PLYP-D3(BJ)": 4.91, "CCSD(T)": 5.06}, {"member": "Mo(NH3) (L = NH3, ammine)", "note": "The quintet of Mo(NH3) lies too close to its septet to be sure of its spin.", "ωB97M-V": 5.42, "PBE0-D3(BJ)": 5.63, "r²SCAN-D4": 5.78, "B2GP-PLYP-D3(BJ)": 5.48, "CCSD(T)": 5.61}, {"member": "Mo(NCMe) (L = NCMe, acetonitrile)", "note": "Mo(NCMe) has 1 further Mo–C contact at a bonding distance (2.03 Å). In r²SCAN-D4, Mo(NCMe)⁺ at the neutral's structure slid away from the electronic state that it started in.", "ωB97M-V": 6.96, "PBE0-D3(BJ)": 7.17, "r²SCAN-D4": 7.23, "B2GP-PLYP-D3(BJ)": 7.12, "CCSD(T)": 7.15}], "agreement": {"margin": 0.05, "all methods": {"on_each_member's_sign": {"agree": 13, "disagree": 0}, "on_each_pair's_order": {"agree": 69, "disagree": 3, "too_close_to_tell": 6}}, "PBE0-D3(BJ) against ωB97M-V": {"on_each_member's_sign": {"agree": 13, "disagree": 0}, "on_each_pair's_order": {"agree": 73, "disagree": 0, "too_close_to_tell": 5}, "mean_difference": 0.13, "mean_absolute_difference_as_percent_of_the_mean_size": 2.7, "mean_absolute_difference_in_changes_between_members_as_percent_of_their_mean_size": 19.5}, "r²SCAN-D4 against ωB97M-V": {"on_each_member's_sign": {"agree": 13, "disagree": 0}, "on_each_pair's_order": {"agree": 71, "disagree": 3, "too_close_to_tell": 4}, "mean_difference": 0.222, "mean_absolute_difference_as_percent_of_the_mean_size": 4.1, "mean_absolute_difference_in_changes_between_members_as_percent_of_their_mean_size": 31.2}, "B2GP-PLYP-D3(BJ) against ωB97M-V": {"on_each_member's_sign": {"agree": 13, "disagree": 0}, "on_each_pair's_order": {"agree": 76, "disagree": 0, "too_close_to_tell": 2}, "mean_difference": 0.0669, "mean_absolute_difference_as_percent_of_the_mean_size": 1.1, "mean_absolute_difference_in_changes_between_members_as_percent_of_their_mean_size": 8.5}, "CCSD(T) against ωB97M-V": {"on_each_member's_sign": {"agree": 12, "disagree": 0}, "on_each_pair's_order": {"agree": 64, "disagree": 0, "too_close_to_tell": 2}, "mean_difference": 0.133, "mean_absolute_difference_as_percent_of_the_mean_size": 2.2, "mean_absolute_difference_in_changes_between_members_as_percent_of_their_mean_size": 9.2}}}, {"quantity": "the adiabatic ionisation energy, in eV", "methods_and_checks": ["Single points in PySCF, in a triple-zeta basis with diffuse functions (quadruple zeta for CCSD(T)), on ωB97X-D3(BJ) structures, with a shared spin–orbit shift and, unless the value is vertical, zero-point energy. A member may never have been made. Each ion has the lowest form that any start reached. Other isomers weren't searched for, and may lie lower. The check that follows covers only the members that are marked as within it. On 23 measured adiabatic ionisation energies of transition metals' compounds (small oxides, carbonyls, Cp compounds and three monofluorides), ωB97M-V is off by a mean of 0.22 eV (2.9%), which passes the limit of 5% that was set beforehand, as do its trends."], "members": [{"member": "Mo(C6H6) (L = C6H6, benzene)", "ωB97M-V": 5.89, "PBE0-D3(BJ)": 5.81, "r²SCAN-D4": 5.81, "B2GP-PLYP-D3(BJ)": 5.95, "CCSD(T)": 5.93}, {"member": "Mo(PhEt) (L = PhEt, ethylbenzene)", "ωB97M-V": 5.76, "PBE0-D3(BJ)": 5.67, "r²SCAN-D4": 5.64, "B2GP-PLYP-D3(BJ)": 5.79, "CCSD(T)": 5.77}, {"member": "Mo(cod) (L = cod, 1,5-cyclooctadiene)", "note": "The methods disagree on the spin of Mo(cod)⁺: the doublet is lower in B2GP-PLYP-D3(BJ), by up to 0.03 eV. The relaxed Mo(cod)⁺ is taken as the quartet in every method.", "ωB97M-V": 6.06, "PBE0-D3(BJ)": 6.16, "r²SCAN-D4": 6.26, "B2GP-PLYP-D3(BJ)": 6.25}, {"member": "Mo(C4H6) (L = C4H6, butadiene)", "note": "The methods disagree on the spin of Mo(C4H6): the quintet is lower in PBE0-D3(BJ) and r²SCAN-D4, by up to 0.14 eV. The relaxed Mo(C4H6) is taken as the triplet in every method.", "ωB97M-V": 5.7, "PBE0-D3(BJ)": 5.69, "r²SCAN-D4": 5.71, "B2GP-PLYP-D3(BJ)": 5.79, "CCSD(T)": 5.79}, {"member": "Mo(C2H4) (L = C2H4, ethylene)", "ωB97M-V": 6.26, "PBE0-D3(BJ)": 6.53, "r²SCAN-D4": 6.68, "B2GP-PLYP-D3(BJ)": 6.4, "CCSD(T)": 6.43}, {"member": "Mo(CO) (L = CO, carbonyl)", "note": "It's within the check.", "ωB97M-V": 6.13, "PBE0-D3(BJ)": 6.46, "r²SCAN-D4": 6.64, "B2GP-PLYP-D3(BJ)": 6.22, "CCSD(T)": 6.28}, {"member": "Mo(N2) (L = N2, dinitrogen)", "note": "Mo(N2) has its N2 only loosely held, 4.0 Å from Mo at the nearest, with no true bond. Mo(N2)⁺ has 1 new Mo–N contact at a bonding distance (2.25 Å). So this value isn't comparable with an intact ion's.", "ωB97M-V": 6.28, "PBE0-D3(BJ)": 6.46, "r²SCAN-D4": 6.6, "B2GP-PLYP-D3(BJ)": 6.28, "CCSD(T)": 6.44}, {"member": "Mo(CNMe) (L = CNMe, methyl isocyanide)", "note": "The septet of Mo(CNMe) lies too close to its quintet to be sure of its spin. In the reference determinant of B2GP-PLYP-D3(BJ), Mo(CNMe) is a mixture of spins (⟨S²⟩ is 6.52, against 6.00 for a pure quintet), which makes B2GP-PLYP-D3(BJ) less sure.", "ωB97M-V": 5.11, "PBE0-D3(BJ)": 5.44, "r²SCAN-D4": 5.63, "B2GP-PLYP-D3(BJ)": 5.14, "CCSD(T)": 5.31}, {"member": "Mo(PF3) (L = PF3, trifluorophosphine)", "note": "The septet of Mo(PF3) lies too close to its quintet to be sure of its spin.", "ωB97M-V": 6.04, "PBE0-D3(BJ)": 6.21, "r²SCAN-D4": 6.33, "B2GP-PLYP-D3(BJ)": 6.16, "CCSD(T)": 6.14}, {"member": "Mo(PH3) (L = PH3, phosphine)", "note": "One start of Mo(PH3) rearranged or fell apart, and ended 0.1 eV lower in the search's def2-SVP. The values are for the intact form.", "ωB97M-V": 5.48, "PBE0-D3(BJ)": 5.62, "r²SCAN-D4": 5.76, "B2GP-PLYP-D3(BJ)": 5.46, "CCSD(T)": 5.6}, {"member": "Mo(PMe3) (L = PMe3, trimethylphosphine)", "note": "The quintet of Mo(PMe3) lies too close to its septet to be sure of its spin.", "ωB97M-V": 4.87, "PBE0-D3(BJ)": 4.9, "r²SCAN-D4": 4.99, "B2GP-PLYP-D3(BJ)": 4.81, "CCSD(T)": 4.97}, {"member": "Mo(NH3) (L = NH3, ammine)", "note": "The quintet of Mo(NH3) lies too close to its septet to be sure of its spin.", "ωB97M-V": 5.26, "PBE0-D3(BJ)": 5.42, "r²SCAN-D4": 5.53, "B2GP-PLYP-D3(BJ)": 5.28, "CCSD(T)": 5.4}, {"member": "Mo(NCMe) (L = NCMe, acetonitrile)", "note": "Mo(NCMe) has 1 further Mo–C contact at a bonding distance (2.03 Å). Mo(NCMe)⁺ has 1 stretched or broken Mo–C bond (3.28 Å). So this value isn't comparable with an intact ion's.", "ωB97M-V": 5.4, "PBE0-D3(BJ)": 5.65, "r²SCAN-D4": 5.8, "B2GP-PLYP-D3(BJ)": 5.51, "CCSD(T)": 5.59}], "agreement": {"margin": 0.05, "all methods": {"on_each_member's_sign": {"agree": 13, "disagree": 0}, "on_each_pair's_order": {"agree": 62, "disagree": 6, "too_close_to_tell": 10}}, "PBE0-D3(BJ) against ωB97M-V": {"on_each_member's_sign": {"agree": 13, "disagree": 0}, "on_each_pair's_order": {"agree": 69, "disagree": 0, "too_close_to_tell": 9}, "mean_difference": 0.137, "mean_absolute_difference_as_percent_of_the_mean_size": 2.9, "mean_absolute_difference_in_changes_between_members_as_percent_of_their_mean_size": 31.2}, "r²SCAN-D4 against ωB97M-V": {"on_each_member's_sign": {"agree": 13, "disagree": 0}, "on_each_pair's_order": {"agree": 64, "disagree": 5, "too_close_to_tell": 9}, "mean_difference": 0.242, "mean_absolute_difference_as_percent_of_the_mean_size": 4.8, "mean_absolute_difference_in_changes_between_members_as_percent_of_their_mean_size": 45.4}, "B2GP-PLYP-D3(BJ) against ωB97M-V": {"on_each_member's_sign": {"agree": 13, "disagree": 0}, "on_each_pair's_order": {"agree": 72, "disagree": 0, "too_close_to_tell": 6}, "mean_difference": 0.0615, "mean_absolute_difference_as_percent_of_the_mean_size": 1.3, "mean_absolute_difference_in_changes_between_members_as_percent_of_their_mean_size": 15.4}, "CCSD(T) against ωB97M-V": {"on_each_member's_sign": {"agree": 12, "disagree": 0}, "on_each_pair's_order": {"agree": 63, "disagree": 0, "too_close_to_tell": 3}, "mean_difference": 0.122, "mean_absolute_difference_as_percent_of_the_mean_size": 2.2, "mean_absolute_difference_in_changes_between_members_as_percent_of_their_mean_size": 12.3}}}, {"quantity": "the adiabatic electron affinity, in eV"}, {"quantity": "the peak of the total cross section for ionisation by electrons, in Å²", "methods_and_checks": ["The binary-encounter-Bethe (BEB) model, on PySCF's Hartree–Fock orbitals with its threshold moved to DFT's ionisation energy, or on G₀W₀'s levels from ωB97X-D3(BJ). Both have core potentials beyond Ne. On 1 measured peak cross section of a transition metal's compound, BEB on Hartree–Fock's levels is off by 0.30 Å² (2.0%), but that is too few to judge."], "members": [{"member": "Mo(C6H6) (L = C6H6, benzene)", "BEB on Hartree–Fock's levels": 22.3, "BEB on G₀W₀'s levels": 24.8}, {"member": "Mo(PhEt) (L = PhEt, ethylbenzene)", "BEB on Hartree–Fock's levels": 27.6, "BEB on G₀W₀'s levels": 30.9}, {"member": "Mo(cod) (L = cod, 1,5-cyclooctadiene)", "BEB on Hartree–Fock's levels": 27.2, "BEB on G₀W₀'s levels": 31.8}, {"member": "Mo(C4H6) (L = C4H6, butadiene)", "note": "The methods disagree on the spin of Mo(C4H6): the quintet is lower in PBE0-D3(BJ) and r²SCAN-D4, by up to 0.14 eV. The relaxed Mo(C4H6) is taken as the triplet in every method.", "BEB on Hartree–Fock's levels": 17.2, "BEB on G₀W₀'s levels": 20.1}, {"member": "Mo(C2H4) (L = C2H4, ethylene)", "BEB on Hartree–Fock's levels": 12.3, "BEB on G₀W₀'s levels": 14.4}, {"member": "Mo(CO) (L = CO, carbonyl)", "BEB on Hartree–Fock's levels": 8.84, "BEB on G₀W₀'s levels": 10.9}, {"member": "Mo(N2) (L = N2, dinitrogen)", "note": "Mo(N2) has its N2 only loosely held, 4.0 Å from Mo at the nearest, with no true bond.", "BEB on Hartree–Fock's levels": 8.95, "BEB on G₀W₀'s levels": 10.0}, {"member": "Mo(CNMe) (L = CNMe, methyl isocyanide)", "note": "The septet of Mo(CNMe) lies too close to its quintet to be sure of its spin. In the reference determinant of B2GP-PLYP-D3(BJ), Mo(CNMe) is a mixture of spins (⟨S²⟩ is 6.52, against 6.00 for a pure quintet), which makes B2GP-PLYP-D3(BJ) less sure.", "BEB on Hartree–Fock's levels": 12.8, "BEB on G₀W₀'s levels": 15.3}, {"member": "Mo(PF3) (L = PF3, trifluorophosphine)", "note": "The septet of Mo(PF3) lies too close to its quintet to be sure of its spin.", "BEB on Hartree–Fock's levels": 11.2, "BEB on G₀W₀'s levels": 13.9}, {"member": "Mo(PH3) (L = PH3, phosphine)", "note": "One start of Mo(PH3) rearranged or fell apart, and ended 0.1 eV lower in the search's def2-SVP. The values are for the intact form.", "BEB on Hartree–Fock's levels": 11.6, "BEB on G₀W₀'s levels": 13.3}, {"member": "Mo(PMe3) (L = PMe3, trimethylphosphine)", "note": "The quintet of Mo(PMe3) lies too close to its septet to be sure of its spin.", "BEB on Hartree–Fock's levels": 19.0, "BEB on G₀W₀'s levels": 22.0}, {"member": "Mo(NH3) (L = NH3, ammine)", "note": "The quintet of Mo(NH3) lies too close to its septet to be sure of its spin.", "BEB on Hartree–Fock's levels": 10.4, "BEB on G₀W₀'s levels": 12.0}, {"member": "Mo(NCMe) (L = NCMe, acetonitrile)", "note": "Mo(NCMe) has 1 further Mo–C contact at a bonding distance (2.03 Å).", "BEB on Hartree–Fock's levels": 12.4, "BEB on G₀W₀'s levels": 14.7}], "agreement": {"BEB on G₀W₀'s levels against BEB on Hartree–Fock's levels": {"on_each_member's_sign": {"agree": 13, "disagree": 0}, "on_each_pair's_order": {"agree": 75, "disagree": 3}, "mean_difference": 2.49, "mean_absolute_difference_as_percent_of_the_mean_size": 16.0, "mean_absolute_difference_in_changes_between_members_as_percent_of_their_mean_size": 13.6}}}, {"quantity": "the mean static electronic polarisability, in Å³", "methods_and_checks": ["ωB97M-V without its VV10 term, in PySCF, with all electrons in x2c-TZVPPall and diffuse functions. The polarisability is the electronic part alone, from the dipole in small static fields. The check that follows covers only the members that are marked as within it. On 16 measured polarisabilities (of hydrides, halides, three metallocenes and OsO4), ωB97M-V is off by a mean of 0.31 Å³ (3.6%), which passes the limit of 6% that was set beforehand, as do its trends."], "members": [{"member": "Mo(C6H6) (L = C6H6, benzene)", "ωB97M-V": 15.7}, {"member": "Mo(PhEt) (L = PhEt, ethylbenzene)", "ωB97M-V": 19.6}, {"member": "Mo(cod) (L = cod, 1,5-cyclooctadiene)", "ωB97M-V": 20.1}, {"member": "Mo(C4H6) (L = C4H6, butadiene)", "note": "The methods disagree on the spin of Mo(C4H6): the quintet is lower in PBE0-D3(BJ) and r²SCAN-D4, by up to 0.14 eV. The relaxed Mo(C4H6) is taken as the triplet in every method.", "ωB97M-V": 14.0}, {"member": "Mo(C2H4) (L = C2H4, ethylene)", "ωB97M-V": 12.8}, {"member": "Mo(CO) (L = CO, carbonyl)", "ωB97M-V": 12.6}, {"member": "Mo(N2) (L = N2, dinitrogen)", "note": "Mo(N2) has its N2 only loosely held, 4.0 Å from Mo at the nearest, with no true bond.", "ωB97M-V": 14.7}, {"member": "Mo(CNMe) (L = CNMe, methyl isocyanide)", "note": "The septet of Mo(CNMe) lies too close to its quintet to be sure of its spin. In the reference determinant of B2GP-PLYP-D3(BJ), Mo(CNMe) is a mixture of spins (⟨S²⟩ is 6.52, against 6.00 for a pure quintet), which makes B2GP-PLYP-D3(BJ) less sure.", "ωB97M-V": 16.6}, {"member": "Mo(PF3) (L = PF3, trifluorophosphine)", "note": "The septet of Mo(PF3) lies too close to its quintet to be sure of its spin.", "ωB97M-V": 13.3}, {"member": "Mo(PH3) (L = PH3, phosphine)", "note": "One start of Mo(PH3) rearranged or fell apart, and ended 0.1 eV lower in the search's def2-SVP. The values are for the intact form.", "ωB97M-V": 19.3}, {"member": "Mo(PMe3) (L = PMe3, trimethylphosphine)", "note": "The quintet of Mo(PMe3) lies too close to its septet to be sure of its spin.", "ωB97M-V": 25.1}, {"member": "Mo(NH3) (L = NH3, ammine)", "note": "The quintet of Mo(NH3) lies too close to its septet to be sure of its spin.", "ωB97M-V": 18.1}, {"member": "Mo(NCMe) (L = NCMe, acetonitrile)", "note": "Mo(NCMe) has 1 further Mo–C contact at a bonding distance (2.03 Å).", "ωB97M-V": 13.7}]}]}